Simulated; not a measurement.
{"formula": "HfCoBi", "space_group": "F-43m", "property": "band gap", "method": {"name": "HSE06, without phonons or spin–orbit coupling, but for the values that name the coupling", "program": "dft", "known_error": "In our tests on eight compounds of Cr, Fe, Co or Ni without moments, HSE06's gap was always wider than the measured one, by 0.5 to 2.3 eV, about as much as it lay above plain r²SCAN's."}, "notes": ["HSE06's band edges were sought on its k-mesh, at points where the ground state's bands lie at or near their edges, and where its own levels pointed to a narrower gap. So a place that symmetry doesn't fix is usually taken from those bands, and is only rough.", "The change that spin–orbit coupling makes to the gap is from HSE06 made self-consistent with it.", "Coordinates of k are in the reciprocal axes of the conventional cell."], "values": {"band_gap_eV": 1.22, "gap_type": "indirect", "valence_top_at": "Γ", "conduction_bottom_at": "X", "least_direct_gap_eV": 1.94, "least_direct_gap_at": "near k = (0.08, 0.08, 0)", "band_gap_with_spin_orbit_eV": 1.19, "least_direct_gap_with_spin_orbit_eV": 1.94}, "structure": {"cell": {"a": 6.151}, "sites": [["Hf", "4a", 0, 0, 0], ["Co", "4c", 0.25, 0.25, 0.25], ["Bi", "4b", 0.5, 0.5, 0.5]], "relaxed_in": "r²SCAN", "starting_structure": "a calculated one, made by putting other elements into a structure from the Materials Project or the Crystallography Open Database and relaxing it with the learned potential PET-OMat"}, "ground_state": {"method": "r²SCAN", "program": "dft", "energy_above_hull_meV_per_atom": 0, "band_gap_eV": 1.13, "band_gap_with_spin_orbit_eV": 1.11, "magnetic_order": "none"}, "run_times": {"this_property": ["HSE06 single point with band energies, 2 runs (3 atoms): 9 s (4×4×4 k-mesh, bands at 1 k-point) and 15 s (6×6×6 k-mesh, bands at 2 k-points) on 16 vCPUs.", "HSE06+SOC single point with band energies (3 atoms, 4×4×4 k-mesh, bands at 1 k-point): 39 s on 16 vCPUs (AMD EPYC).", "Together these used 17 vCPU-minutes."]}}